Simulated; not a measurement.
{"formula": "La6Ru3Au", "space_group": "P2_1/m", "property": "Mössbauer parameters", "of": {"nucleus": "99Ru"}, "method": {"name": "r²SCAN", "program": "dft", "known_error": "In our tests its isomer shifts missed 11 measured ones by 0.06 mm/s on average, of a range of 1.9."}, "notes": ["The parameters are for atoms at rest. Velocities are for the γ ray of 89.4 keV. The coupling is eQVzz, for the excited level's tabulated quadrupole moment Q of +231 mb (Stone, IAEA, INDC(NDS)-0833, 2021). A site's number counts its element's sites in the structure's order.", "The isomer shift is against Ru metal, from the density at the nucleus by a straight line that is fitted to the measured shifts of 11 sites. Four of those are complex ions, which we calculated in salts of our own choice. We haven't compared this nucleus's calculated couplings with measured ones.", "Spin–orbit coupling is left out, which can move the gradients at and beside Au. In our tests it moved some heavy elements' by next to nothing, and Bi's in Bi₂Se₃ by over half."], "structure": {"cell": {"a": 12.091, "b": 4.222, "c": 11.989, "beta": 109.53}, "sites": [["La", "2e", 0.0496, 0.25, 0.4007], ["La", "2e", 0.1071, 0.25, 0.9423], ["La", "2e", 0.3765, 0.25, 0.5488], ["La", "2e", 0.5678, 0.25, 0.9073], ["La", "2e", 0.734, 0.25, 0.2394], ["La", "2e", 0.7866, 0.25, 0.7378], ["Ru", "2e", 0.0378, 0.25, 0.1769], ["Ru", "2e", 0.3413, 0.25, 0.9046], ["Ru", "2e", 0.7878, 0.25, 0.4895], ["Au", "2e", 0.4304, 0.25, 0.3]], "relaxed_in": "r²SCAN", "starting_structure": "a calculated one from the Alexandria database"}, "values": {"sites": {"Ru1": {"isomer_shift_mm_per_s": 0.33, "quadrupole_coupling_mm_per_s": -0.51, "Vzz_1e21_V_per_m2": -6.54, "asymmetry": 0.46, "Vzz_axis": "at 65° to its shortest bond (to La)"}, "Ru2": {"isomer_shift_mm_per_s": 0.29, "quadrupole_coupling_mm_per_s": -0.41, "Vzz_1e21_V_per_m2": -5.24, "asymmetry": 0.08, "Vzz_axis": "along c"}, "Ru3": {"isomer_shift_mm_per_s": 0.32, "quadrupole_coupling_mm_per_s": -0.46, "Vzz_1e21_V_per_m2": -5.92, "asymmetry": 0.1, "Vzz_axis": "at 58° to its shortest bond (to La)"}}, "mean_isomer_shift_mm_per_s": 0.31}, "ground_state": {"method": "r²SCAN", "program": "dft", "energy_above_hull_meV_per_atom": 34, "magnetic_order": "none"}, "notes_on_the_results": {"notes": ["By Löwdin's projections, Ru1's d orbitals hold 7.61 electrons, and dxy + dx²−y² − (dxz + dyz)/2 − dz² is −0.02, with z along the axis of Vzz; Ru2's d orbitals hold 7.61 electrons, and dxy + dx²−y² − (dxz + dyz)/2 − dz² is −0.03, with z along the axis of Vzz; Ru3's d orbitals hold 7.59 electrons, and dxy + dx²−y² − (dxz + dyz)/2 − dz² is −0.01, with z along the axis of Vzz. These counts move charge from anions to cations, so they compare only between sites with like neighbours, and to about 0.03 electron. A positive imbalance makes Vzz more positive, but uneven p orbitals, which aren't counted, often outweigh it."]}, "run_times": {"this_property": ["r²SCAN single point with electric field gradients, 2 runs (20 atoms): 19 s (144 k-points) and 34 s (360 k-points) on 16 vCPUs (AMD EPYC).", "r²SCAN single point (20 atoms, 144 k-points): 85 s on 16 vCPUs (Intel Xeon).", "Together these used 37 vCPU-minutes."]}}